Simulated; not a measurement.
{"material": "amorphous La₀.₆Ga₀.₄O₁.₅ on GaN", "family": "amorphous insulators on GaN and silicon carbide", "design": {"channel": "GaN", "host": "La", "guest": "Ga", "share": 0.4, "nitrogen": 0}, "what": "one periodic stack of amorphous La₀.₆Ga₀.₄O₁.₅ and GaN(0001), with two interfaces", "formula": "Ga137La25H18N120O72", "method": "Quenched from the melt with the learned potential PET-MAD, and partly relaxed in r²SCAN with the channel's inner planes held. The barriers use this stack's line-up, HSE06 edges for the channel, and dielectric-dependent PBE0 edges for the vibrating glass. The channel is two mirrored halves, whose backs are capped with hydrogen and face each other across a gap.", "check_against_measurements": {"summary": "Barriers for holes were compared with 18 photoemission values from three groups, mostly of simple oxides on GaN. A change of insulator within one group's values was 0.63 eV off, against 1.03 eV for predicting no change, but among the metal oxides alone it was hardly better than predicting no change. Barriers for electrons failed the same check (1.6 eV off, no better than no change), and oxynitrides, the interface's own dipole and the other properties are unchecked.", "properties": {"barrier for holes": {"bar": "missed, with an error in a change of 0.63 eV, where 0.5 was allowed and predicting no change gives 1.03", "least_change_taken_as_resolved": "0.65 eV"}}, "failed": {"barrier for electrons": "an error in a change of 1.63 eV, against a bar of 0.50 and 1.60 for predicting no change"}}, "known_limit": "Against 12 measured cases on GaN and SiC, ten of this method's conduction edges were within about 0.8 eV, as often high as low. MgO's was about 3 eV too low, and that of an oxide of Al and Ti 1.5 eV too high. So a change in the barrier for electrons between insulators was no better than predicting none.", "caveats": ["By our own rule, a cell is partly crystallised if its cations' strongest Bragg peak is over half a perfect crystal's. Glassy ones have 0.15 to 0.4 of it, and some lie between.", "The hybrid's gaps of these glasses can miss those of real films by about 2 eV either way. Silica's is 9.9 eV against a measured 8.9 (Afanas'ev and Stesmans, 2000), and MgO's barriers on GaN are 2.3 eV for holes and 0.1 for electrons, against a measured 1.2 and 2.8 (Supardan and colleagues, 2019)."], "against_photoemission": "This very pair wasn't compared. In the check's La₂O₃ on GaN, the barrier for holes is 0.97 eV below one group's measured value. This design may miss by another amount.", "quench_ps": 13.8, "partly_crystallised": false, "strongest_bragg_peak_of_the_cations": 0.234, "barriers_ev": {"electrons": 1.835, "holes": 0.371}, "r2scan_gap_at_one_k_point_ev": 1.777, "largest_force_left_ev_angstrom": 0.271, "structure_from_learned_potential": {"lattice_angstrom": [[9.567, 5.524, 0.0], [-9.567, 5.524, 0.0], [0.0, 0.0, 47.817]], "sites_fractional": [["Ga", 0.0092, 0.503, 0.5881], ["Ga", 0.1664, 0.8337, 0.5763], ["Ga", 0.9991, 0.9962, 0.587], ["Ga", 0.1664, 0.3321, 0.5854], ["Ga", 0.3413, 0.6776, 0.5861], ["Ga", 0.3335, 0.168, 0.5781], ["Ga", 0.5044, 0.4996, 0.5896], ["Ga", 0.6707, 0.8299, 0.5891], ["Ga", 0.5008, 0.0036, 0.5875], ["Ga", 0.6729, 0.3335, 0.5852], ["Ga", 0.8442, 0.6645, 0.5866], ["Ga", 0.8361, 0.1646, 0.5877], ["N", 0.1708, 0.6688, 0.572], ["N", 0.3346, 0.0014, 0.5715], ["N", 0.1656, 0.1648, 0.5721], ["N", 0.3372, 0.5031, 0.5749], ["N", 0.5087, 0.8405, 0.5734], ["N", 0.5024, 0.3341, 0.5732], ["N", 0.672, 0.6628, 0.5747], ["N", 0.8337, 0.9976, 0.5737], ["N", 0.6698, 0.1647, 0.5734], ["N", 0.8414, 0.4986, 0.5727], ["N", 0.001, 0.8353, 0.5714], ["N", 0.0009, 0.3331, 0.5732], ["Ga", 0.1666, 0.6633, 0.531], ["Ga", 0.336, 0.0007, 0.5299], ["Ga", 0.164, 0.1662, 0.5311], ["Ga", 0.3346, 0.5005, 0.5332], ["Ga", 0.5023, 0.8346, 0.5328], ["Ga", 0.503, 0.3367, 0.5316], ["Ga", 0.6672, 0.6666, 0.5334], ["Ga", 0.832, 0.9995, 0.533], ["Ga", 0.6679, 0.1662, 0.5327], ["Ga", 0.8351, 0.5003, 0.5324], ["Ga", 0.997, 0.8335, 0.5307], ["Ga", 0.9989, 0.3329, 0.5326], ["N", 0.0, 0.5, 0.5191], ["N", 0.1667, 0.8333, 0.5191], ["N", 0.0, 0.0, 0.5191], ["N", 0.1667, 0.3333, 0.5191], ["N", 0.3333, 0.6667, 0.5191], ["N", 0.3333, 0.1667, 0.5191], ["N", 0.5, 0.5, 0.5191], ["N", 0.6667, 0.8333, 0.5191], ["N", 0.5, 0.0, 0.5191], ["N", 0.6667, 0.3333, 0.5191], ["N", 0.8333, 0.6667, 0.5191], ["N", 0.8333, 0.1667, 0.5191], ["Ga", 0.0, 0.5, 0.4781], ["Ga", 0.1667, 0.8333, 0.4781], ["Ga", 0.0, 0.0, 0.4781], ["Ga", 0.1667, 0.3333, 0.4781], ["Ga", 0.3333, 0.6667, 0.4781], ["Ga", 0.3333, 0.1667, 0.4781], ["Ga", 0.5, 0.5, 0.4781], ["Ga", 0.6667, 0.8333, 0.4781], ["Ga", 0.5, 0.0, 0.4781], ["Ga", 0.6667, 0.3333, 0.4781], ["Ga", 0.8333, 0.6667, 0.4781], ["Ga", 0.8333, 0.1667, 0.4781], ["N", 0.1667, 0.6667, 0.4648], ["N", 0.3333, 1.0, 0.4648], ["N", 0.1667, 0.1667, 0.4648], ["N", 0.3333, 0.5, 0.4648], ["N", 0.5, 0.8333, 0.4648], ["N", 0.5, 0.3333, 0.4648], ["N", 0.6667, 0.6667, 0.4648], ["N", 0.8333, 1.0, 0.4648], ["N", 0.6667, 0.1667, 0.4648], ["N", 0.8333, 0.5, 0.4648], ["N", 0.0, 0.8333, 0.4648], ["N", 1.0, 0.3333, 0.4648], ["Ga", 0.1667, 0.6667, 0.4238], ["Ga", 0.3333, 1.0, 0.4238], ["Ga", 0.1667, 0.1667, 0.4238], ["Ga", 0.3333, 0.5, 0.4238], ["Ga", 0.5, 0.8333, 0.4238], ["Ga", 0.5, 0.3333, 0.4238], ["Ga", 0.6667, 0.6667, 0.4238], ["Ga", 0.8333, 1.0, 0.4238], ["Ga", 0.6667, 0.1667, 0.4238], ["Ga", 0.8333, 0.5, 0.4238], ["Ga", 0.0, 0.8333, 0.4238], ["Ga", 1.0, 0.3333, 0.4238], ["N", 0.0, 0.5, 0.4104], ["N", 0.1667, 0.8333, 0.4104], ["N", 0.0, 0.0, 0.4104], ["N", 0.1667, 0.3333, 0.4104], ["N", 0.3333, 0.6667, 0.4104], ["N", 0.3333, 0.1667, 0.4104], ["N", 0.5, 0.5, 0.4104], ["N", 0.6667, 0.8333, 0.4104], ["N", 0.5, 0.0, 0.4104], ["N", 0.6667, 0.3333, 0.4104], ["N", 0.8333, 0.6667, 0.4104], ["N", 0.8333, 0.1667, 0.4104], ["Ga", 0.0, 0.5, 0.3695], ["Ga", 0.1667, 0.8333, 0.3695], ["Ga", 0.0, 0.0, 0.3695], ["Ga", 0.1667, 0.3333, 0.3695], ["Ga", 0.3333, 0.6667, 0.3695], ["Ga", 0.3333, 0.1667, 0.3695], ["Ga", 0.5, 0.5, 0.3695], ["Ga", 0.6667, 0.8333, 0.3695], ["Ga", 0.5, 0.0, 0.3695], ["Ga", 0.6667, 0.3333, 0.3695], ["Ga", 0.8333, 0.6667, 0.3695], ["Ga", 0.8333, 0.1667, 0.3695], ["N", 0.1667, 0.6667, 0.3561], ["N", 0.3333, 1.0, 0.3561], ["N", 0.1667, 0.1667, 0.3561], ["N", 0.3333, 0.5, 0.3561], ["N", 0.5, 0.8333, 0.3561], ["N", 0.5, 0.3333, 0.3561], ["N", 0.6667, 0.6667, 0.3561], ["N", 0.8333, 1.0, 0.3561], ["N", 0.6667, 0.1667, 0.3561], ["N", 0.8333, 0.5, 0.3561], ["N", 0.0, 0.8333, 0.3561], ["N", 1.0, 0.3333, 0.3561], ["H", 0.3333, 1.0, 0.3348], ["H", 0.1667, 0.1667, 0.3348], ["H", 0.3333, 0.5, 0.3348], ["H", 0.5, 0.8333, 0.3348], ["H", 0.6667, 0.6667, 0.3348], ["H", 0.6667, 0.1667, 0.3348], ["H", 0.8333, 0.5, 0.3348], ["H", 0.0, 0.8333, 0.3348], ["H", 1.0, 0.3333, 0.3348], ["Ga", 0.9999, 0.5038, 0.0006], ["Ga", 0.1646, 0.8315, 0.0006], ["Ga", 0.9997, 0.999, 0.0034], ["Ga", 0.1633, 0.335, 0.9991], ["Ga", 0.3313, 0.6657, 0.9973], ["Ga", 0.3319, 0.1677, 0.0017], ["Ga", 0.4954, 0.4907, 0.9995], ["Ga", 0.6663, 0.8304, 0.9994], ["Ga", 0.5001, 0.9996, 0.0078], ["Ga", 0.6713, 0.3332, 0.9987], ["Ga", 0.8289, 0.6637, 0.9969], ["Ga", 0.8299, 0.1616, 0.0045], ["N", 0.1697, 0.6687, 0.0135], ["N", 0.3318, 0.9993, 0.0138], ["N", 0.1659, 0.1704, 0.0141], ["N", 0.3322, 0.4996, 0.0124], ["N", 0.4993, 0.8309, 0.0125], ["N", 0.5024, 0.3295, 0.0135], ["N", 0.6617, 0.6611, 0.012], ["N", 0.8303, 0.9933, 0.0153], ["N", 0.6647, 0.1666, 0.0154], ["N", 0.8321, 0.5017, 0.0132], ["N", 0.996, 0.8285, 0.0135], ["N", 0.9985, 0.334, 0.0134], ["Ga", 0.1676, 0.6669, 0.0542], ["Ga", 0.3313, 0.9998, 0.0554], ["Ga", 0.1667, 0.1681, 0.0549], ["Ga", 0.3334, 0.5, 0.0537], ["Ga", 0.4998, 0.8305, 0.0547], ["Ga", 0.5013, 0.3336, 0.0543], ["Ga", 0.6667, 0.6655, 0.0535], ["Ga", 0.8326, 0.9982, 0.0555], ["Ga", 0.6675, 0.1688, 0.056], ["Ga", 0.8332, 0.5009, 0.0539], ["Ga", 0.9985, 0.8312, 0.0543], ["Ga", 0.0013, 0.3346, 0.0545], ["N", 0.0, 0.5, 0.0677], ["N", 0.1667, 0.8333, 0.0677], ["N", 0.0, 0.0, 0.0677], ["N", 0.1667, 0.3333, 0.0677], ["N", 0.3333, 0.6667, 0.0677], ["N", 0.3333, 0.1667, 0.0677], ["N", 0.5, 0.5, 0.0677], ["N", 0.6667, 0.8333, 0.0677], ["N", 0.5, 0.0, 0.0677], ["N", 0.6667, 0.3333, 0.0677], ["N", 0.8333, 0.6667, 0.0677], ["N", 0.8333, 0.1667, 0.0677], ["Ga", 0.0, 0.5, 0.1086], ["Ga", 0.1667, 0.8333, 0.1086], ["Ga", 0.0, 0.0, 0.1086], ["Ga", 0.1667, 0.3333, 0.1086], ["Ga", 0.3333, 0.6667, 0.1086], ["Ga", 0.3333, 0.1667, 0.1086], ["Ga", 0.5, 0.5, 0.1086], ["Ga", 0.6667, 0.8333, 0.1086], ["Ga", 0.5, 0.0, 0.1086], ["Ga", 0.6667, 0.3333, 0.1086], ["Ga", 0.8333, 0.6667, 0.1086], ["Ga", 0.8333, 0.1667, 0.1086], ["N", 0.1667, 0.6667, 0.122], ["N", 0.3333, 1.0, 0.122], ["N", 0.1667, 0.1667, 0.122], ["N", 0.3333, 0.5, 0.122], ["N", 0.5, 0.8333, 0.122], ["N", 0.5, 0.3333, 0.122], ["N", 0.6667, 0.6667, 0.122], ["N", 0.8333, 1.0, 0.122], ["N", 0.6667, 0.1667, 0.122], ["N", 0.8333, 0.5, 0.122], ["N", 0.0, 0.8333, 0.122], ["N", 1.0, 0.3333, 0.122], ["Ga", 0.1667, 0.6667, 0.1629], ["Ga", 0.3333, 1.0, 0.1629], ["Ga", 0.1667, 0.1667, 0.1629], ["Ga", 0.3333, 0.5, 0.1629], ["Ga", 0.5, 0.8333, 0.1629], ["Ga", 0.5, 0.3333, 0.1629], ["Ga", 0.6667, 0.6667, 0.1629], ["Ga", 0.8333, 1.0, 0.1629], ["Ga", 0.6667, 0.1667, 0.1629], ["Ga", 0.8333, 0.5, 0.1629], ["Ga", 0.0, 0.8333, 0.1629], ["Ga", 1.0, 0.3333, 0.1629], ["N", 0.0, 0.5, 0.1763], ["N", 0.1667, 0.8333, 0.1763], ["N", 0.0, 0.0, 0.1763], ["N", 0.1667, 0.3333, 0.1763], ["N", 0.3333, 0.6667, 0.1763], ["N", 0.3333, 0.1667, 0.1763], ["N", 0.5, 0.5, 0.1763], ["N", 0.6667, 0.8333, 0.1763], ["N", 0.5, 0.0, 0.1763], ["N", 0.6667, 0.3333, 0.1763], ["N", 0.8333, 0.6667, 0.1763], ["N", 0.8333, 0.1667, 0.1763], ["Ga", 0.0, 0.5, 0.2173], ["Ga", 0.1667, 0.8333, 0.2173], ["Ga", 0.0, 0.0, 0.2173], ["Ga", 0.1667, 0.3333, 0.2173], ["Ga", 0.3333, 0.6667, 0.2173], ["Ga", 0.3333, 0.1667, 0.2173], ["Ga", 0.5, 0.5, 0.2173], ["Ga", 0.6667, 0.8333, 0.2173], ["Ga", 0.5, 0.0, 0.2173], ["Ga", 0.6667, 0.3333, 0.2173], ["Ga", 0.8333, 0.6667, 0.2173], ["Ga", 0.8333, 0.1667, 0.2173], ["N", 0.1667, 0.6667, 0.2306], ["N", 0.3333, 1.0, 0.2306], ["N", 0.1667, 0.1667, 0.2306], ["N", 0.3333, 0.5, 0.2306], ["N", 0.5, 0.8333, 0.2306], ["N", 0.5, 0.3333, 0.2306], ["N", 0.6667, 0.6667, 0.2306], ["N", 0.8333, 1.0, 0.2306], ["N", 0.6667, 0.1667, 0.2306], ["N", 0.8333, 0.5, 0.2306], ["N", 0.0, 0.8333, 0.2306], ["N", 1.0, 0.3333, 0.2306], ["H", 0.3333, 1.0, 0.252], ["H", 0.1667, 0.1667, 0.252], ["H", 0.3333, 0.5, 0.252], ["H", 0.5, 0.8333, 0.252], ["H", 0.6667, 0.6667, 0.252], ["H", 0.6667, 0.1667, 0.252], ["H", 0.8333, 0.5, 0.252], ["H", 0.0, 0.8333, 0.252], ["H", 1.0, 0.3333, 0.252], ["O", 0.1676, 0.3526, 0.9586], ["O", 0.472, 0.0256, 0.9078], ["La", 0.004, 0.6807, 0.9325], ["Ga", 0.7791, 0.2348, 0.7661], ["O", 0.8367, 0.1131, 0.7757], ["O", 0.6302, 0.1486, 0.672], ["La", 0.7103, 0.9706, 0.8153], ["La", 0.822, 0.474, 0.7209], ["La", 0.3486, 0.3456, 0.872], ["Ga", 0.7137, 0.1366, 0.7045], ["Ga", 0.679, 0.2368, 0.8682], ["O", 0.3491, 0.4914, 0.9159], ["La", 0.4265, 0.4082, 0.7326], ["O", 0.8975, 0.2906, 0.6962], ["O", 0.8431, 0.5769, 0.8092], ["O", 0.686, 0.8364, 0.9605], ["O", 0.0825, 0.9222, 0.9143], ["O", 0.5982, 0.4772, 0.8954], ["O", 0.6947, 0.3146, 0.9616], ["O", 0.0146, 0.5203, 0.9626], ["O", 0.7952, 0.774, 0.6941], ["La", 0.6125, 0.6357, 0.9291], ["O", 0.0052, 0.4029, 0.8174], ["O", 0.7809, 0.7964, 0.8191], ["Ga", 0.3276, 0.6636, 0.7072], ["Ga", 0.0721, 0.3109, 0.7015], ["Ga", 0.0523, 0.2673, 0.8302], ["O", 0.0025, 0.0109, 0.9643], ["O", 0.4799, 0.8218, 0.8325], ["O", 0.9337, 0.0808, 0.8363], ["O", 0.6567, 0.5027, 0.743], ["O", 0.4634, 0.0172, 0.624], ["O", 0.6933, 0.7888, 0.888], ["La", 0.0433, 0.9156, 0.8269], ["La", 0.2803, 0.9858, 0.8812], ["Ga", 0.1886, 0.104, 0.6864], ["O", 0.6605, 0.8071, 0.6271], ["O", 0.992, 0.6929, 0.6812], ["O", 0.6777, 0.0764, 0.8569], ["La", 0.307, 0.5132, 0.6461], ["La", 0.9346, 0.9803, 0.884], ["Ga", 0.0061, 0.1462, 0.639], ["O", 0.137, 0.2954, 0.735], ["O", 0.064, 0.1722, 0.6763], ["O", 0.4977, 0.2053, 0.8617], ["O", 0.959, 0.7045, 0.7397], ["O", 0.7017, 0.2545, 0.7993], ["O", 0.6795, 0.9599, 0.6987], ["La", 0.5226, 0.8758, 0.8824], ["La", 0.0149, 0.0816, 0.7584], ["O", 0.4958, 0.4826, 0.6281], ["O", 0.7018, 0.4395, 0.6761], ["La", 0.7331, 0.6014, 0.8538], ["O", 0.4224, 0.9692, 0.784], ["O", 0.2776, 0.9528, 0.8308], ["O", 0.3651, 0.2407, 0.7723], ["O", 0.0525, 0.5187, 0.6256], ["La", 0.1012, 0.5574, 0.8628], ["La", 0.5413, 0.2507, 0.9258], ["O", 0.3094, 0.1622, 0.9631], ["Ga", 0.6789, 0.8116, 0.7165], ["O", 0.2762, 0.7655, 0.8757], ["O", 0.8058, 0.1284, 0.9674], ["O", 0.2401, 0.6768, 0.7377], ["La", 0.1534, 0.4948, 0.7735], ["La", 0.7871, 0.6864, 0.7747], ["Ga", 0.8447, 0.416, 0.8153], ["O", 0.6736, 0.3365, 0.6227], ["O", 0.1001, 0.9839, 0.7162], ["O", 0.8816, 0.0855, 0.9168], ["O", 0.7814, 0.8624, 0.7485], ["La", 0.4639, 0.1746, 0.8102], ["La", 0.1646, 0.7827, 0.6491], ["La", 0.7331, 0.6446, 0.6524], ["O", 0.1692, 0.1011, 0.8603], ["O", 0.4815, 0.449, 0.9611], ["O", 0.3541, 0.2697, 0.6911], ["Ga", 0.313, 0.3332, 0.9422], ["O", 0.4964, 0.6589, 0.7097], ["O", 0.1608, 0.3058, 0.6235], ["O", 0.0931, 0.5203, 0.9116], ["O", 0.1635, 0.3851, 0.8581], ["O", 0.344, 0.6757, 0.9591], ["O", 0.9577, 0.7579, 0.8659], ["O", 0.3787, 0.5111, 0.7716], ["O", 0.1916, 0.7014, 0.7972], ["Ga", 0.3459, 0.3679, 0.7953], ["O", 0.053, 0.9145, 0.7799], ["O", 0.2428, 0.0163, 0.6608], ["O", 0.0015, 0.9932, 0.6247], ["O", 0.306, 0.2179, 0.9131], ["O", 0.3416, 0.7722, 0.6768], ["Ga", 0.84, 0.0002, 0.9508], ["O", 0.1612, 0.8532, 0.9623], ["La", 0.8958, 0.3077, 0.9359], ["Ga", 0.1549, 0.0084, 0.9477], ["Ga", 0.964, 0.8007, 0.7077], ["O", 0.2033, 0.4867, 0.6892], ["O", 0.1499, 0.2722, 0.7982], ["Ga", 0.2298, 0.5337, 0.9366], ["La", 0.8528, 0.373, 0.6514], ["O", 0.9227, 0.4135, 0.7585], ["O", 0.4563, 0.3953, 0.8258], ["O", 0.6704, 0.2049, 0.7348], ["O", 0.8544, 0.1667, 0.627], ["O", 0.9029, 0.6758, 0.6227], ["O", 0.8104, 0.4123, 0.8535], ["Ga", 0.3469, 0.8437, 0.8147], ["La", 0.4859, 0.2266, 0.6553], ["O", 0.7448, 0.2935, 0.9038], ["La", 0.5587, 0.916, 0.6528], ["La", 0.2112, 0.8523, 0.7582], ["O", 0.3453, 0.7084, 0.6235], ["O", 0.8202, 0.6576, 0.9578]]}, "structure_after_r2scan": {"lattice_angstrom": [[9.567, 5.524, 0.0], [-9.567, 5.524, 0.0], [0.0, 0.0, 47.817]], "sites_fractional": [["Ga", 0.0097, 0.5014, 0.5881], ["Ga", 0.1661, 0.8327, 0.5771], ["Ga", 0.9974, 0.997, 0.588], ["Ga", 0.166, 0.3321, 0.5855], ["Ga", 0.3417, 0.6759, 0.5886], ["Ga", 0.3327, 0.1681, 0.5789], ["Ga", 0.5031, 0.5012, 0.5907], ["Ga", 0.669, 0.8338, 0.5901], ["Ga", 0.4951, 0.0023, 0.588], ["Ga", 0.67, 0.3338, 0.5852], ["Ga", 0.8422, 0.663, 0.5877], ["Ga", 0.8342, 0.166, 0.588], ["N", 0.1729, 0.6691, 0.5727], ["N", 0.3324, 0.0017, 0.5709], ["N", 0.164, 0.1634, 0.5724], ["N", 0.3366, 0.5029, 0.5749], ["N", 0.5056, 0.8399, 0.574], ["N", 0.5005, 0.3357, 0.5732], ["N", 0.6713, 0.6653, 0.5755], ["N", 0.8335, 0.9992, 0.574], ["N", 0.6662, 0.1636, 0.5737], ["N", 0.841, 0.4987, 0.5728], ["N", 0.0003, 0.8353, 0.5723], ["N", 0.0002, 0.3316, 0.5728], ["Ga", 0.1674, 0.6635, 0.5317], ["Ga", 0.3357, 0.0008, 0.5301], ["Ga", 0.1639, 0.166, 0.5316], ["Ga", 0.3347, 0.501, 0.5337], ["Ga", 0.5017, 0.8343, 0.5335], ["Ga", 0.5024, 0.3368, 0.532], ["Ga", 0.667, 0.6669, 0.5342], ["Ga", 0.832, 0.9996, 0.5334], ["Ga", 0.6674, 0.1657, 0.5331], ["Ga", 0.8352, 0.5004, 0.5327], ["Ga", 0.9969, 0.8337, 0.5315], ["Ga", 0.9989, 0.3326, 0.5327], ["N", 0.0, 0.5, 0.5191], ["N", 0.1667, 0.8333, 0.5191], ["N", 0.0, 0.0, 0.5191], ["N", 0.1667, 0.3333, 0.5191], ["N", 0.3333, 0.6667, 0.5191], ["N", 0.3333, 0.1667, 0.5191], ["N", 0.5, 0.5, 0.5191], ["N", 0.6667, 0.8333, 0.5191], ["N", 0.5, 0.0, 0.5191], ["N", 0.6667, 0.3333, 0.5191], ["N", 0.8333, 0.6667, 0.5191], ["N", 0.8333, 0.1667, 0.5191], ["Ga", 0.0, 0.5, 0.4781], ["Ga", 0.1667, 0.8333, 0.4781], ["Ga", 0.0, 0.0, 0.4781], ["Ga", 0.1667, 0.3333, 0.4781], ["Ga", 0.3333, 0.6667, 0.4781], ["Ga", 0.3333, 0.1667, 0.4781], ["Ga", 0.5, 0.5, 0.4781], ["Ga", 0.6667, 0.8333, 0.4781], ["Ga", 0.5, 0.0, 0.4781], ["Ga", 0.6667, 0.3333, 0.4781], ["Ga", 0.8333, 0.6667, 0.4781], ["Ga", 0.8333, 0.1667, 0.4781], ["N", 0.1667, 0.6667, 0.4648], ["N", 0.3333, 1.0, 0.4648], ["N", 0.1667, 0.1667, 0.4648], ["N", 0.3333, 0.5, 0.4648], ["N", 0.5, 0.8333, 0.4648], ["N", 0.5, 0.3333, 0.4648], ["N", 0.6667, 0.6667, 0.4648], ["N", 0.8333, 1.0, 0.4648], ["N", 0.6667, 0.1667, 0.4648], ["N", 0.8333, 0.5, 0.4648], ["N", 0.0, 0.8333, 0.4648], ["N", 1.0, 0.3333, 0.4648], ["Ga", 0.1667, 0.6667, 0.4238], ["Ga", 0.3333, 1.0, 0.4238], ["Ga", 0.1667, 0.1667, 0.4238], ["Ga", 0.3333, 0.5, 0.4238], ["Ga", 0.5, 0.8333, 0.4238], ["Ga", 0.5, 0.3333, 0.4238], ["Ga", 0.6667, 0.6667, 0.4238], ["Ga", 0.8333, 1.0, 0.4238], ["Ga", 0.6667, 0.1667, 0.4238], ["Ga", 0.8333, 0.5, 0.4238], ["Ga", 0.0, 0.8333, 0.4238], ["Ga", 1.0, 0.3333, 0.4238], ["N", 0.0, 0.5, 0.4104], ["N", 0.1667, 0.8333, 0.4104], ["N", 0.0, 0.0, 0.4104], ["N", 0.1667, 0.3333, 0.4104], ["N", 0.3333, 0.6667, 0.4104], ["N", 0.3333, 0.1667, 0.4104], ["N", 0.5, 0.5, 0.4104], ["N", 0.6667, 0.8333, 0.4104], ["N", 0.5, 0.0, 0.4104], ["N", 0.6667, 0.3333, 0.4104], ["N", 0.8333, 0.6667, 0.4104], ["N", 0.8333, 0.1667, 0.4104], ["Ga", 0.0, 0.5, 0.3695], ["Ga", 0.1667, 0.8333, 0.3695], ["Ga", 0.0, 0.0, 0.3695], ["Ga", 0.1667, 0.3333, 0.3695], ["Ga", 0.3333, 0.6667, 0.3695], ["Ga", 0.3333, 0.1667, 0.3695], ["Ga", 0.5, 0.5, 0.3695], ["Ga", 0.6667, 0.8333, 0.3695], ["Ga", 0.5, 0.0, 0.3695], ["Ga", 0.6667, 0.3333, 0.3695], ["Ga", 0.8333, 0.6667, 0.3695], ["Ga", 0.8333, 0.1667, 0.3695], ["N", 0.1667, 0.6667, 0.3561], ["N", 0.3333, 1.0, 0.3561], ["N", 0.1667, 0.1667, 0.3561], ["N", 0.3333, 0.5, 0.3561], ["N", 0.5, 0.8333, 0.3561], ["N", 0.5, 0.3333, 0.3561], ["N", 0.6667, 0.6667, 0.3561], ["N", 0.8333, 1.0, 0.3561], ["N", 0.6667, 0.1667, 0.3561], ["N", 0.8333, 0.5, 0.3561], ["N", 0.0, 0.8333, 0.3561], ["N", 1.0, 0.3333, 0.3561], ["H", 0.3333, 1.0, 0.3348], ["H", 0.1667, 0.1667, 0.3348], ["H", 0.3333, 0.5, 0.3348], ["H", 0.5, 0.8333, 0.3348], ["H", 0.6667, 0.6667, 0.3348], ["H", 0.6667, 0.1667, 0.3348], ["H", 0.8333, 0.5, 0.3348], ["H", 0.0, 0.8333, 0.3348], ["H", 1.0, 0.3333, 0.3348], ["Ga", 0.0011, 0.5037, 0.0001], ["Ga", 0.1629, 0.8335, 0.9989], ["Ga", 0.999, 0.0005, 0.0027], ["Ga", 0.1603, 0.3339, 0.0002], ["Ga", 0.332, 0.6669, 0.9979], ["Ga", 0.332, 0.1688, 0.0012], ["Ga", 0.4936, 0.4922, 0.9986], ["Ga", 0.6684, 0.8333, 0.9991], ["Ga", 0.5001, 0.0009, 0.0066], ["Ga", 0.6705, 0.334, 0.998], ["Ga", 0.8275, 0.6644, 0.9973], ["Ga", 0.8308, 0.164, 0.0037], ["N", 0.1697, 0.6716, 0.0131], ["N", 0.3314, 0.9997, 0.0134], ["N", 0.1657, 0.1701, 0.0144], ["N", 0.3312, 0.4999, 0.0129], ["N", 0.5003, 0.8327, 0.0126], ["N", 0.5025, 0.3321, 0.0131], ["N", 0.66, 0.6622, 0.0121], ["N", 0.8307, 0.9959, 0.0152], ["N", 0.6646, 0.1676, 0.0149], ["N", 0.8329, 0.5016, 0.0128], ["N", 0.9955, 0.8304, 0.0134], ["N", 0.9969, 0.3348, 0.0143], ["Ga", 0.1674, 0.6675, 0.0537], ["Ga", 0.3311, 0.9996, 0.0548], ["Ga", 0.1664, 0.1679, 0.0547], ["Ga", 0.3335, 0.5, 0.0535], ["Ga", 0.5, 0.831, 0.0543], ["Ga", 0.5013, 0.334, 0.0537], ["Ga", 0.6661, 0.6654, 0.0532], ["Ga", 0.8328, 0.9986, 0.0551], ["Ga", 0.6674, 0.1688, 0.0554], ["Ga", 0.8333, 0.5007, 0.0534], ["Ga", 0.9985, 0.8316, 0.0539], ["Ga", 0.0008, 0.3347, 0.0546], ["N", 0.0, 0.5, 0.0677], ["N", 0.1667, 0.8333, 0.0677], ["N", 0.0, 0.0, 0.0677], ["N", 0.1667, 0.3333, 0.0677], ["N", 0.3333, 0.6667, 0.0677], ["N", 0.3333, 0.1667, 0.0677], ["N", 0.5, 0.5, 0.0677], ["N", 0.6667, 0.8333, 0.0677], ["N", 0.5, 0.0, 0.0677], ["N", 0.6667, 0.3333, 0.0677], ["N", 0.8333, 0.6667, 0.0677], ["N", 0.8333, 0.1667, 0.0677], ["Ga", 0.0, 0.5, 0.1086], ["Ga", 0.1667, 0.8333, 0.1086], ["Ga", 0.0, 0.0, 0.1086], ["Ga", 0.1667, 0.3333, 0.1086], ["Ga", 0.3333, 0.6667, 0.1086], ["Ga", 0.3333, 0.1667, 0.1086], ["Ga", 0.5, 0.5, 0.1086], ["Ga", 0.6667, 0.8333, 0.1086], ["Ga", 0.5, 0.0, 0.1086], ["Ga", 0.6667, 0.3333, 0.1086], ["Ga", 0.8333, 0.6667, 0.1086], ["Ga", 0.8333, 0.1667, 0.1086], ["N", 0.1667, 0.6667, 0.122], ["N", 0.3333, 1.0, 0.122], ["N", 0.1667, 0.1667, 0.122], ["N", 0.3333, 0.5, 0.122], ["N", 0.5, 0.8333, 0.122], ["N", 0.5, 0.3333, 0.122], ["N", 0.6667, 0.6667, 0.122], ["N", 0.8333, 1.0, 0.122], ["N", 0.6667, 0.1667, 0.122], ["N", 0.8333, 0.5, 0.122], ["N", 0.0, 0.8333, 0.122], ["N", 1.0, 0.3333, 0.122], ["Ga", 0.1667, 0.6667, 0.1629], ["Ga", 0.3333, 1.0, 0.1629], ["Ga", 0.1667, 0.1667, 0.1629], ["Ga", 0.3333, 0.5, 0.1629], ["Ga", 0.5, 0.8333, 0.1629], ["Ga", 0.5, 0.3333, 0.1629], ["Ga", 0.6667, 0.6667, 0.1629], ["Ga", 0.8333, 1.0, 0.1629], ["Ga", 0.6667, 0.1667, 0.1629], ["Ga", 0.8333, 0.5, 0.1629], ["Ga", 0.0, 0.8333, 0.1629], ["Ga", 1.0, 0.3333, 0.1629], ["N", 0.0, 0.5, 0.1763], ["N", 0.1667, 0.8333, 0.1763], ["N", 0.0, 0.0, 0.1763], ["N", 0.1667, 0.3333, 0.1763], ["N", 0.3333, 0.6667, 0.1763], ["N", 0.3333, 0.1667, 0.1763], ["N", 0.5, 0.5, 0.1763], ["N", 0.6667, 0.8333, 0.1763], ["N", 0.5, 0.0, 0.1763], ["N", 0.6667, 0.3333, 0.1763], ["N", 0.8333, 0.6667, 0.1763], ["N", 0.8333, 0.1667, 0.1763], ["Ga", 0.0, 0.5, 0.2173], ["Ga", 0.1667, 0.8333, 0.2173], ["Ga", 0.0, 0.0, 0.2173], ["Ga", 0.1667, 0.3333, 0.2173], ["Ga", 0.3333, 0.6667, 0.2173], ["Ga", 0.3333, 0.1667, 0.2173], ["Ga", 0.5, 0.5, 0.2173], ["Ga", 0.6667, 0.8333, 0.2173], ["Ga", 0.5, 0.0, 0.2173], ["Ga", 0.6667, 0.3333, 0.2173], ["Ga", 0.8333, 0.6667, 0.2173], ["Ga", 0.8333, 0.1667, 0.2173], ["N", 0.1667, 0.6667, 0.2306], ["N", 0.3333, 1.0, 0.2306], ["N", 0.1667, 0.1667, 0.2306], ["N", 0.3333, 0.5, 0.2306], ["N", 0.5, 0.8333, 0.2306], ["N", 0.5, 0.3333, 0.2306], ["N", 0.6667, 0.6667, 0.2306], ["N", 0.8333, 1.0, 0.2306], ["N", 0.6667, 0.1667, 0.2306], ["N", 0.8333, 0.5, 0.2306], ["N", 0.0, 0.8333, 0.2306], ["N", 1.0, 0.3333, 0.2306], ["H", 0.3333, 1.0, 0.252], ["H", 0.1667, 0.1667, 0.252], ["H", 0.3333, 0.5, 0.252], ["H", 0.5, 0.8333, 0.252], ["H", 0.6667, 0.6667, 0.252], ["H", 0.6667, 0.1667, 0.252], ["H", 0.8333, 0.5, 0.252], ["H", 0.0, 0.8333, 0.252], ["H", 1.0, 0.3333, 0.252], ["O", 0.1504, 0.3482, 0.9613], ["O", 0.4627, 0.0504, 0.9063], ["La", 0.9828, 0.6939, 0.93], ["Ga", 0.7679, 0.2689, 0.765], ["O", 0.8343, 0.1565, 0.7762], ["O", 0.621, 0.1723, 0.6705], ["La", 0.6962, 0.9855, 0.8116], ["La", 0.8097, 0.5093, 0.7215], ["La", 0.308, 0.3474, 0.8728], ["Ga", 0.7004, 0.1672, 0.704], ["Ga", 0.6399, 0.2511, 0.8668], ["O", 0.3044, 0.485, 0.9173], ["La", 0.4097, 0.4486, 0.735], ["O", 0.885, 0.3204, 0.6964], ["O", 0.8526, 0.6243, 0.8094], ["O", 0.6869, 0.8445, 0.9605], ["O", 0.0632, 0.9279, 0.914], ["O", 0.5594, 0.4921, 0.8972], ["O", 0.6852, 0.313, 0.9608], ["O", 0.0247, 0.5177, 0.9623], ["O", 0.778, 0.8113, 0.6973], ["La", 0.5541, 0.652, 0.9279], ["O", 0.9827, 0.4407, 0.8187], ["O", 0.7799, 0.8273, 0.8237], ["Ga", 0.3076, 0.696, 0.7068], ["Ga", 0.0584, 0.3432, 0.7027], ["Ga", 0.0216, 0.2989, 0.831], ["O", 0.0011, 0.0191, 0.9642], ["O", 0.4618, 0.8305, 0.827], ["O", 0.8943, 0.12, 0.8383], ["O", 0.6421, 0.5355, 0.7439], ["O", 0.4353, 0.0035, 0.6236], ["O", 0.6482, 0.7915, 0.8864], ["La", 0.034, 0.857, 0.8254], ["La", 0.2623, 0.0058, 0.882], ["Ga", 0.1877, 0.1521, 0.6886], ["O", 0.6674, 0.8298, 0.6281], ["O", 0.9838, 0.7565, 0.6803], ["O", 0.6248, 0.0952, 0.8499], ["La", 0.2942, 0.4994, 0.6493], ["La", 0.9088, 0.9847, 0.8774], ["Ga", 0.9992, 0.1531, 0.6392], ["O", 0.1305, 0.3305, 0.7355], ["O", 0.0551, 0.205, 0.6764], ["O", 0.4607, 0.2325, 0.8642], ["O", 0.944, 0.7431, 0.7395], ["O", 0.6801, 0.3011, 0.7946], ["O", 0.6597, 0.9874, 0.7006], ["La", 0.4979, 0.8945, 0.8772], ["La", 0.0298, 0.1348, 0.7652], ["O", 0.4971, 0.4883, 0.6292], ["O", 0.7032, 0.4729, 0.6754], ["La", 0.6913, 0.6117, 0.8563], ["O", 0.4079, 0.0068, 0.782], ["O", 0.2829, 0.9814, 0.8319], ["O", 0.3328, 0.2719, 0.7743], ["O", 0.0507, 0.506, 0.6249], ["La", 0.0672, 0.5742, 0.8654], ["La", 0.5285, 0.277, 0.9252], ["O", 0.3098, 0.1661, 0.9633], ["Ga", 0.6551, 0.8411, 0.7198], ["O", 0.2521, 0.781, 0.8753], ["O", 0.8113, 0.137, 0.9666], ["O", 0.224, 0.7114, 0.7379], ["La", 0.1379, 0.538, 0.7753], ["La", 0.7727, 0.7196, 0.7752], ["Ga", 0.8201, 0.4469, 0.8141], ["O", 0.6632, 0.336, 0.6223], ["O", 0.0982, 0.0299, 0.7184], ["O", 0.8707, 0.0885, 0.9146], ["O", 0.7324, 0.8823, 0.7545], ["La", 0.4465, 0.2044, 0.8116], ["La", 0.1673, 0.8399, 0.6514], ["La", 0.7473, 0.6883, 0.654], ["O", 0.1333, 0.0979, 0.8589], ["O", 0.4685, 0.4539, 0.9602], ["O", 0.3458, 0.3285, 0.6898], ["Ga", 0.2928, 0.3404, 0.9423], ["O", 0.475, 0.6897, 0.7098], ["O", 0.1617, 0.3007, 0.6232], ["O", 0.0662, 0.5268, 0.912], ["O", 0.1349, 0.4025, 0.8599], ["O", 0.3434, 0.6697, 0.9597], ["O", 0.9296, 0.7357, 0.87], ["O", 0.3653, 0.5513, 0.7736], ["O", 0.1655, 0.748, 0.7969], ["Ga", 0.3305, 0.4084, 0.7978], ["O", 0.0419, 0.9431, 0.7815], ["O", 0.25, 0.0679, 0.664], ["O", 0.9971, 0.9961, 0.6262], ["O", 0.2752, 0.2139, 0.9148], ["O", 0.3279, 0.8197, 0.6788], ["Ga", 0.8411, 0.0072, 0.9488], ["O", 0.1537, 0.8596, 0.9612], ["La", 0.8708, 0.3033, 0.9324], ["Ga", 0.1532, 0.0212, 0.9459], ["Ga", 0.9527, 0.8496, 0.7092], ["O", 0.1856, 0.52, 0.6893], ["O", 0.1343, 0.321, 0.8002], ["Ga", 0.1889, 0.5323, 0.9409], ["La", 0.8491, 0.3929, 0.6503], ["O", 0.9152, 0.4473, 0.757], ["O", 0.4394, 0.4291, 0.8279], ["O", 0.6594, 0.2412, 0.7335], ["O", 0.8497, 0.1735, 0.627], ["O", 0.8986, 0.674, 0.6238], ["O", 0.7497, 0.4242, 0.8497], ["Ga", 0.3417, 0.8763, 0.8114], ["La", 0.4896, 0.2738, 0.6569], ["O", 0.729, 0.314, 0.9007], ["La", 0.5493, 0.9298, 0.6543], ["La", 0.2029, 0.8984, 0.7552], ["O", 0.3575, 0.6985, 0.6262], ["O", 0.815, 0.6566, 0.9592]]}, "definitions": "The barrier for holes is the channel's valence edge less the insulator's, and that for electrons is the insulator's conduction edge less the channel's. By our own rule, the glass's valence edge passes over one filled level for every 20 anions, which in oxides usually puts it 0.2 to 0.7 eV under the highest, and with nitrogen can put it further. Its conduction edge passes over up to as many empty levels that are spread over fewer than ten atoms.", "run_times": ["r²SCAN and HSE06 on the channel's crystal (4 atoms): 11 s on 16 vCPUs (Intel Xeon).", "melt, quench and vibrations of the glass with PET-MAD, 6 runs (100 atoms): 925 to 2,149 s each on 4 vCPUs (AMD EPYC, Intel Xeon).", "r²SCAN relaxation of the glass in the DFT code, 6 runs (100 atoms): 144 to 600 s each on 16 vCPUs (AMD EPYC).", "levels of the glass in the DFT code, once with HSE06 and twice with dielectric-dependent PBE0, 6 runs (100 atoms): 343 to 1,923 s each on 16 vCPUs (AMD EPYC, Intel Xeon).", "melt and quench of the insulator on the channel with PET-MAD, 10 runs (282 atoms): 697 to 1,788 s each on 16 vCPUs (AMD EPYC, Intel Xeon).", "r²SCAN relaxation of the stack in the DFT code, 10 runs (372 atoms): 405 to 843 s each on 16 vCPUs (AMD EPYC, Intel Xeon)."]}